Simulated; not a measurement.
{"formula": "MgSeO4", "space_group": "Cmcm", "property": "Seebeck coefficient against doping and temperature", "of": {"carriers": "electrons"}, "method": {"name": "Boltzmann equation at a constant relaxation time, on HSE06's bands with spin–orbit coupling, as our own script fitted them to its levels and r²SCAN's", "program": "The DFT code and BoltzTraP2 26.3.1"}, "notes": ["BoltzTraP2 interpolated the bands from 173 k-points that symmetry leaves distinct, and misses further points near the edges by about 1 meV.", "Each mass is that of one parabolic band with as many electrons and the same conductivity or Seebeck coefficient.", "The values without an axis are for grains of all orientations side by side.", "While one sign of carrier conducts, the coefficient depends on how the relaxation time changes with energy, and not on its length. The second set of values has scattering in proportion to the density of states, which in doped crystals missed measurements by more, nearly always falling short, and sometimes had the wrong sign.", "The highest power factor is sought among the dopings of 10¹⁷ to 10²¹ per cm³ that give the coefficient the carriers' own sign, and leave the Fermi level within 0.5 eV of the gap.", "Doping only moves the Fermi level in the static crystal's bands, which is crude at 10²¹ per cm³. Phonon drag and polarons are left out, and whether the crystal can be so doped or so heated isn't calculated.", "The remaining notes are on the crystal's structure and ground state.", "The gap in r²SCAN is typically 20 to 30% too narrow, by our tests."], "caution": "Some of these results are doubtful; see the notes after them.", "values": {"net_doping_per_cm3": [1e+18, 1e+19, 1e+20, 1e+21], "seebeck_coefficient_microvolt_per_K": {"300 K": [-405, -214, -69, null], "600 K": [-496, -300, -126, null], "900 K": [-550, -353, -169, null]}, "seebeck_coefficient_with_scattering_by_density_of_states_microvolt_per_K": {"300 K": [-354, -170, -43, null], "600 K": [-445, -251, -86, null], "900 K": [-497, -301, -122, null]}, "seebeck_coefficient_by_axis_microvolt_per_K": {"a": {"300 K": [-405, -215, -70, null], "600 K": [-497, -301, -127, null], "900 K": [-552, -355, -171, null]}, "b": {"300 K": [-404, -214, -69, null], "600 K": [-494, -299, -125, null], "900 K": [-548, -351, -167, null]}, "c": {"300 K": [-406, -214, -69, null], "600 K": [-495, -299, -125, null], "900 K": [-548, -351, -167, null]}}, "conductivity_over_relaxation_time_1e18_per_ohm_m_s": {"300 K": [0.056, 0.56, 5.3, null], "600 K": [0.054, 0.54, 5.2, null], "900 K": [0.052, 0.52, 5.0, null]}, "conductivity_over_relaxation_time_by_axis_1e18_per_ohm_m_s": {"a": {"300 K": [0.072, 0.71, 6.9, null], "600 K": [0.07, 0.7, 6.7, null], "900 K": [0.068, 0.68, 6.6, null]}, "b": {"300 K": [0.05, 0.5, 4.7, null], "600 K": [0.048, 0.48, 4.5, null], "900 K": [0.046, 0.46, 4.4, null]}, "c": {"300 K": [0.046, 0.46, 4.3, null], "600 K": [0.044, 0.44, 4.2, null], "900 K": [0.042, 0.42, 4.0, null]}}, "fermi_level_above_the_conduction_band_bottom_eV": {"300 K": [-0.06, 0.01, 0.15, null], "600 K": [-0.17, -0.04, 0.13, null], "900 K": [-0.3, -0.12, 0.1, null]}, "conductivity_mass_in_electron_masses": {"300 K": [0.5, 0.51, 0.53, null], "600 K": [0.52, 0.52, 0.55, null], "900 K": [0.54, 0.55, 0.57, null]}, "seebeck_mass_in_electron_masses": {"300 K": [0.5, 0.5, 0.51, null], "600 K": [0.51, 0.51, 0.52, null], "900 K": [0.52, 0.52, 0.52, null]}, "highest_power_factor_over_relaxation_time_1e10_W_per_m_K2_s": {"300 K": 3.0, "600 K": 8.2, "900 K": 15}, "doping_at_that_power_factor_per_cm3": {"300 K": 3e+19, "600 K": 9e+19, "900 K": 2e+20}, "seebeck_coefficient_at_that_power_factor_microvolt_per_K": {"300 K": -131, "600 K": -136, "900 K": -138}, "gap_of_these_bands_eV": 5.34}, "structure": {"cell": {"a": 5.441, "b": 8.197, "c": 6.504}, "sites": [["Mg", "4a", 0, 0, 0], ["Se", "4c", 0, 0.3517, 0.25], ["O", "8f", 0, 0.2444, 0.0406], ["O", "8g", 0.2472, 0.4717, 0.25]], "relaxed_in": "r²SCAN", "starting_structure": "a calculated one from the Materials Project"}, "ground_state": {"method": "r²SCAN", "program": "dft", "energy_above_hull_meV_per_atom": 0, "magnetic_order": "none"}, "notes_on_the_results": {"notes": ["The bands are r²SCAN's, corrected by a fit to HSE06's own levels at 42 k-points. Near the edges the fit misses a point that is left out of it by about 8 meV, on average.", "The bands have a gap of 5.34 eV, against a gap of 4.03 eV in r²SCAN with spin–orbit coupling.", "Within 0.3 eV of their bottom, the conduction bands have minima at Γ (one valley).", "A null Seebeck coefficient at one doping is where the Fermi level would lie over 0.5 eV beyond the gap, which wasn't calculated."], "on_the_method": {"known_error": "In our only tests with gaps over 1 eV in r²SCAN, on three oxides and TiCoSb, whose gaps reach 2.2 eV, it fell short of all 14 measured coefficients, typically by a third."}}, "run_times": {"this_property": ["r²SCAN+SOC single point with band energies, 4 runs (12 atoms, 60 k-points): from 7 s (bands at 12 k-points) to 19 s (bands at 123 k-points) on 16 vCPUs (AMD EPYC), summing to 52 s.", "Gaussian-process model of a hybrid's correction to the bands, 3 runs: 1 to 2 s each on 4 vCPUs (AMD EPYC), summing to 4 s.", "HSE06+SOC single point with band energies, 2 runs (12 atoms, 36 k-points, light settings): 75 s (bands at 12 k-points) and 79 s (bands at 18 k-points) on 16 vCPUs (AMD EPYC).", "BoltzTraP2, band interpolation and Boltzmann transport (12 atoms, 9 bands, 173 irreducible k-points): 7 s on 4 vCPUs (AMD EPYC).", "BoltzTraP2, band interpolation and search for valleys (12 atoms, 9 bands, 173 irreducible k-points): 4 s on 4 vCPUs (AMD EPYC).", "Together these used 56 vCPU-minutes."]}}